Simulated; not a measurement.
{"formula": "Mg3CdTe4", "space_group": "P-43m", "property": "a dopant's or impurity's charge states, levels and formation energy", "of": {"defect": "Ba on Mg's site"}, "series": ["Guests on Mg's site in Mg3CdTe4 (P-43m)", "Ba on Mg's site in different crystals"], "results": {"r²SCAN+rVV10": {"method": {"name": "r²SCAN+rVV10 supercell at one k-point, searched from several starting structures in PBEsol, corrected for its size, and set against HSE06's band edges", "program": "VASP 6.6.1 for the supercells and the alignment of the band edges, and our DFT code for the host's permittivities, gap in HSE06 and competing phases, with our own scripts for the search, the relaxations and the size correction", "known_error": "As it's run here, against 16 measured levels of s and p elements on a site (12 in Si or Ge), this method was 0.09 eV off on average, or 7% of the gap (34% at worst), where guessing mid-gap is 31% off. That passed our mark. It gave no value for 2 more. The tests of the method as it's run here weren't blind: the calculation, and our rules for which values count, were refined after results on those cases had been seen, though nothing was fitted to them. Formation energies were checked only for 8 interstitial 3d metals in Si, and were 0.43 eV (16%) from measured ones on average, and mostly too low.", "formation_energies": "They are VASP's, and aren't shifted to our DFT code's, since no repeat in that code gave one. Only one of the host's elements is set by our DFT code's formation energy of the host. VASP's PAW files here are lighter, and on 247 binary compounds such files' formation energies differed from our DFT code's by 2% on average, but by up to 0.6 eV an ion in oxides."}, "values": {"stable_charges": null, "transition_levels": null, "formation_energy_with_fermi_level_at_valence_band_top_eV": null, "formation_energy_with_fermi_level_in_mid_gap_eV": null}}, "HSE06": {"method": {"name": "HSE06 supercell at one k-point, with the atoms relaxed from where r²SCAN+rVV10 left them after a search in PBEsol, and corrected for its size", "program": "Our DFT code, after the semilocal runs in VASP 6.6.1, with our own scripts for the search, the relaxations and the size correction", "known_error": "As it's run here, against 18 measured levels of s and p elements on a site (13 in Si or Ge), this method was 0.08 eV off on average, or 9% of the gap (36% at worst), and mostly too high, where guessing mid-gap is 32% off. That passed our mark. The tests of the method as it's run here weren't blind: the calculation, and our rules for which values count, were refined after results on those cases had been seen, though nothing was fitted to them."}, "values": {"stable_charges": null, "transition_levels": null}}, "DD-RSH-CAM": {"method": {"name": "DD-RSH-CAM supercell at one k-point, with the atoms relaxed from where r²SCAN+rVV10 left them after a search in PBEsol, and corrected for its size", "program": "Our DFT code, after the semilocal runs in VASP 6.6.1, with our own scripts for the search, the relaxations and the size correction", "known_error": "As it's run here, against 16 measured levels of s and p elements on a site (13 in Si or Ge), this method was 0.10 eV off on average, or 10% of the gap (42% at worst), and mostly too high, where guessing mid-gap is 31% off. That passed our mark. It gave no value for 2 more. The tests of the method as it's run here weren't blind: the calculation, and our rules for which values count, were refined after results on those cases had been seen, though nothing was fitted to them."}, "values": {"stable_charges": null, "transition_levels": null}}}, "agreement": "No functional gave this defect settled charges or levels, so there are none to compare.", "explaining_quantities": {"about": "These are for the first supercell, and the charges that came out stable, except those whose energy is only an estimate. Each functional relaxes from the last one's structure, and stops once it's predicted to gain under 8 meV more (16 in r²SCAN, after its first step), so distances may be a few hundredths of an Å off its own minimum, or still the last one's. One k-point can split bonds that should be equal, by as much as 6% for a soft centre in a narrow gap, and so a splitting of that size doesn't show a real distortion. A guest's move off its site may be false too. Orbitals are Kohn–Sham ones at the supercell's one k-point, which misses the band edges, and count from that functional's own valence-band top with no correction for the cell's charge, so they aren't transition levels. The nearest atoms needn't all be bonded.", "host_band_edges_on_r²SCAN+rVV10's_structure_with_the_mean_potentials_aligned": {"r²SCAN+rVV10": {"valence_band_top_eV": 0.0, "conduction_band_bottom_eV": 2.4}, "HSE06": {"valence_band_top_eV": -0.29, "conduction_band_bottom_eV": 2.46}}, "r²SCAN+rVV10": {"moments_and_shares": "within VASP's atomic spheres", "nearest_atoms_of_the_replaced_atom_Å": {"Te": [2.79, 2.78, 2.79, 2.79]}, "by_charge": {"+1": {"is_settled": false, "nearest_atoms_Å": {"Te": [3.26, 3.26, 3.29, 3.29]}, "guest_off_its_site_Å": 0.53, "largest_move_of_a_host_atom_Å": 1.01, "percent_of_the_trapped_carrier_on_the_guest": 5}, "0": {"is_settled": false, "nearest_atoms_Å": {"Te": [3.29, 3.29, 3.3, 3.3]}, "guest_off_its_site_Å": 0.07, "largest_move_of_a_host_atom_Å": 0.55, "the_cell's_moment_μB": 0, "highest_filled_orbital": {"eV": -0.08, "percent_on_the_guest": 4}, "lowest_empty_orbital": {"eV": 3.07, "percent_on_the_guest": 0}}}}, "HSE06": {"moments_and_shares": "Hirshfeld's and Voronoi's, in our DFT code", "nearest_atoms_of_the_replaced_atom_Å": {"Te": [2.79, 2.78, 2.79, 2.79]}, "by_charge": {"0": {"is_settled": false, "nearest_atoms_Å": {"Te": [3.26, 3.26, 3.26, 3.27]}, "guest_off_its_site_Å": 0.07, "largest_move_of_a_host_atom_Å": 0.52, "the_cell's_moment_μB": 0, "highest_filled_orbital": {"eV": -0.12, "percent_on_the_guest": 4}, "lowest_empty_orbital": {"eV": 3.54, "percent_on_the_guest": 0}}}}, "DD-RSH-CAM": {"moments_and_shares": "Hirshfeld's and Voronoi's, in our DFT code", "nearest_atoms_of_the_replaced_atom_Å": {"Te": [2.78, 2.78, 2.78, 2.78]}, "by_charge": {"+1": {"is_settled": false, "nearest_atoms_Å": {"Te": [3.27, 3.27, 3.3, 3.36]}, "guest_off_its_site_Å": 0.51, "largest_move_of_a_host_atom_Å": 1.07, "the_cell's_moment_μB": 1, "moment_on_the_guest_μB": 0.07, "highest_filled_orbital": {"eV": -0.22, "percent_on_the_guest": 4}, "lowest_empty_orbital": {"eV": 0.9, "percent_on_the_guest": 6}}, "0": {"is_settled": false, "nearest_atoms_Å": {"Te": [3.26, 3.26, 3.26, 3.27]}, "guest_off_its_site_Å": 0.07, "largest_move_of_a_host_atom_Å": 0.52, "the_cell's_moment_μB": 0, "highest_filled_orbital": {"eV": -0.13, "percent_on_the_guest": 4}, "lowest_empty_orbital": {"eV": 4.15, "percent_on_the_guest": 0}}}}}, "structure": {"host": {"relaxed_in": "r²SCAN+rVV10", "relaxed_by": "our DFT code", "cell": {"a": 6.458}, "sites": [["Mg", "3c", 0, 0.5, 0.5], ["Cd", "1a", 0, 0, 0], ["Te", "4e", 0.2529, 0.2529, 0.2529]], "starting_structure": "an ordered model of a disordered alloy, made by putting other elements into a structure from the Materials Project or the Crystallography Open Database and relaxing it with the learned potential PET-OMat"}, "defect_in_r²SCAN+rVV10": {"supercell_vectors_Å": [[6.458, -6.458, 6.458], [6.458, -6.458, -6.458], [6.458, 12.917, 0.0]], "the_16_nearest_atoms_from_the_guest_by_charge_Å": {"+1, not settled": [["Te", -2.04, -2.12, 1.4], ["Te", -2.02, 1.39, -2.15], ["Te", 2.06, 1.84, 1.78], ["Te", 1.52, -2.05, -2.09], ["Cd", -0.27, 3.06, 3.05], ["Mg", 3.22, 3.06, -0.48], ["Mg", 3.26, -0.4, 3.05], ["Mg", -3.54, 2.89, -0.42], ["Mg", -3.54, -0.4, 2.94], ["Cd", -0.24, -3.65, 2.91], ["Cd", -0.23, 2.9, -3.68], ["Mg", 3.03, -3.63, -0.42], ["Mg", 3.06, -0.41, -3.66], ["Te", -1.82, 4.44, 1.16], ["Te", -1.81, 1.2, 4.47], ["Te", 1.38, -1.88, 4.45]], "0, not settled": [["Te", 1.99, 1.86, 1.84], ["Te", -1.94, -1.94, 1.82], ["Te", -1.91, 1.82, -1.97], ["Te", 1.9, -1.88, -1.94], ["Cd", 0.02, 3.26, 3.27], ["Mg", -3.32, 3.24, -0.08], ["Mg", -3.32, -0.07, 3.27], ["Cd", 0.0, -3.36, 3.26], ["Mg", 3.35, -0.03, 3.29], ["Mg", 3.33, -3.32, -0.08], ["Mg", 3.35, 3.29, -0.05], ["Cd", 0.02, 3.27, -3.39], ["Mg", -3.32, -3.38, -0.06], ["Mg", -3.32, -0.04, -3.4], ["Mg", 3.34, -0.05, -3.39], ["Cd", 0.01, -3.36, -3.39]]}}}, "notes": {"on all the methods": ["Charges from +2 to −2 were calculated, in a supercell of 48 atoms whose images lie 11.2 Å apart. There, at one mean-value k-point, away from Γ, VASP relaxed 20 defect structures with PBEsol, and then, with r²SCAN+rVV10, the best at each charge that the defect held. A relaxation stops, often at its first step in the second functional, once it is predicted to gain under 4 meV more in the first or 8 meV in the second (16 after its first step), and that gain is counted. One that runs out of steps may have up to 50 meV left. The size correction (after Kumagai and Oba) uses a static permittivity of 7.9.", "An electron that might trap itself beside it wasn't sought.", "Every value leaves out spin–orbit coupling, which in r²SCAN+rVV10 narrows the host's gap by 0.26 eV (11%).", "The host was relaxed with its symmetry kept. On a coarser k-mesh that both codes took, VASP's gap with the supercell's PAW files differs from our DFT code's in HSE06 by −0.081 eV (−3.0%), and in DD-RSH-CAM by −0.085 eV (−2.5%). The conduction-band bottom is set by our DFT code's gap, so depths below it from VASP's cells would change by as much against VASP's own.", "DD-RSH-CAM's share of exact exchange comes from the electronic permittivity in r²SCAN, and wasn't made self-consistent. Fitted to the screening in the random-phase approximation on r²SCAN's bands, its inverse range is 1.11 Å⁻¹.", "The search can miss a lower structure. In the quickest 59 settled defects of a random sample, twelve further random starting structures at each charge that they held lowered the least energy at some Fermi level by over 0.1 eV in 8, in r²SCAN's first supercell, and by up to 1.3 eV (26% of that gap). This record's search had no such random structures.", "To scale any error here, 0.1 eV is 3.6% of this crystal's gap in HSE06. The tests and other runs of ours that the methods' notes cite mostly used earlier builds of the programs."], "on r²SCAN+rVV10": ["The band edges are HSE06's, by our DFT code, 2.8 eV apart, with the top placed by VASP. Aligned by the mean electrostatic potential, HSE06's valence-band top lies 0.29 eV below r²SCAN+rVV10's, and its conduction-band bottom 0.06 eV above r²SCAN+rVV10's, whose gap is 2.40 eV with the supercell's settings. Unless it is said below, a deep level stays put while those edges move, so its depth changes by that edge's shift.", "The defect's levels aren't settled, since at a charge of +2 a rearrangement reached the far half of the cell. Started from the same rearrangement, the perfect supercell gains nothing that matters in PBEsol, so the rearrangement is the defect's own, and reaches too far for this cell.", "The study goes on without counting those runs of the defect, so none of the numbers below is settled. As the Fermi level rises through the gap, the defect's charge goes from +1 to 0. (+1/0) lies 0.28 eV above the valence-band top and 2.47 eV below the conduction-band bottom: its hole traps itself on a single Te (one with 1 Ba, 1 Cd and 2 Mg neighbours). That comes from the closed shell's own orbital, counted from the band edge, which avoids the self-interaction that spreads such a carrier. This level moves with that edge, so HSE06's shift is no part of its depth. This study doesn't try the perfect crystal, which may trap a hole as deeply by itself.", "At a charge of 0, it has 4 Te at 3.29 Å, where Mg had 4 Te at 2.79 Å. At a charge of +1 the defect has the trapped hole. 53% of its orbital is on one Te, with 13% on another Te nearby. The first Te's 2 bonds to Mg, of 2.74 Å, lengthen by 0.09 Å, its bond to Cd, of 2.80 Å, lengthens by 0.11 Å, and its bond to Ba, of 3.29 Å, hardly changes. The Te moves 0.31 Å relative to those neighbours.", "Formation energy, not settled: 1.53 eV with the Fermi level in mid-gap (1.25 eV at the valence-band top and 1.53 eV at the conduction-band bottom), under the conditions of growth that favour the defect most, with chemical potentials, counted from the elements at 0 K, of −3.20 eV for Ba and −1.02 eV for Mg, in equilibrium with solid MgTe from the Materials Project and solid Ba₂MgTe₃ from Alexandria. These energies put the crystal 1 meV per atom above its competing phases of other formulas, which is within the functional's error, so it is taken as level with them, which narrows the chemical potentials' range or fixes them.", "At a charge of +1 the defect can capture an electron from the conduction-band bottom, which frees 2.47 eV. Its luminescence isn't settled, since its levels aren't, so these numbers are only for information. The atoms then move, by 9.1 amu^½ Å in mass-weighted distance, and give 0.27 eV to phonons, so the emission peaks at 2.20 eV. Of that relaxation, 0.07 eV is the correction for the cell's size, mostly for the ions' polarisation beyond it. The motion and its forces are only those within the cell. By the forces that set off that motion, the phonons' mean energy is 19 meV, and so the Huang–Rhys factor is 14. That makes the band 0.17 eV wide at half its height in the cold, and 0.28 eV at 300 K. The two states' parabolas cross 4.5 eV up, which is the classical barrier to capture without light. Any error in HSE06's gap passes into these energies.", "At a charge of +2 at least one starting structure didn't settle, or moved atoms too far out for this cell, and is left out.", "These further numbers aren't settled. A state at a charge of +2 isn't counted, since a rearrangement reached the far half of the cell. If it is counted, then by r²SCAN+rVV10's own states, at +2, +1, 0, −1 and −2, without the trapped one, (+2/0) lies 0.04 eV above the valence-band top.", "The chemical potentials rest on energies at 0 K in r²SCAN+rVV10, by our DFT code, of the elements, the host and any competing phases, each relaxed within its symmetry and searched for lower magnetic states in small cells. Those phases were picked from lists of known and predicted crystals by earlier calculations and learned potentials' estimates, so one may have been missed. Unmeasured cells that seem to be only the host with a little of the guest weren't counted.", "The formation energy depends only on the difference between the two chemical potentials, and other pairs may give the same.", "The potentials depend on a compound of which our lists have no measured structure. If it isn't really so stable, the defect would usually cost less.", "Only the nearest neighbours are listed, so longer bonds may be left out."], "on HSE06": ["The defect's levels aren't settled, since at a charge of +2 a rearrangement reached the far half of the cell. Started from the same rearrangement, the perfect supercell gains nothing that matters in PBEsol, so the rearrangement is the defect's own, and reaches too far for this cell. The study goes on without counting those runs of the defect, so none of the numbers below is settled.", "Our DFT code then relaxed the perfect cell and seven of the defect's structures in HSE06, on the same lattice but without dispersion forces. The perfect cell's atoms hardly moved. The valence-band top and the gap of 2.75 eV are HSE06's by our DFT code for the crystal's own cell, whose atoms were relaxed likewise, but on a k-mesh and with its symmetry kept. That hardly changed the gap.", "At each structure's end our DFT code searched for a lower electronic state, with the net spin free. The atoms were held in that search, so it can miss a state that is lower only once they have moved. For the states that count it found none more than 0.03 eV lower.", "The states that are counted give no level in the gap.", "Counting from the valence-band top, the study from r²SCAN+rVV10's energies, in the same gap, has (+1/0) at 0.28 eV. That study's energy at a charge of +1 isn't plain r²SCAN's, whose self-interaction tends to spread a carrier. The trapped hole's energy is taken from its orbital, as calculated in the same structure without that carrier.", "At a charge of 0, it has 4 Te at 3.26 Å, where Mg had 4 Te at 2.79 Å.", "The defect's own relaxation in HSE06 gained 0.01 eV at +1, 0.01 eV at 0, 0.01 eV at −1 and 0.01 eV at −2.", "At a charge of +2 at least one starting structure didn't settle, or moved atoms too far out for this cell, and is left out.", "These further numbers aren't settled. A state at a charge of +2 isn't counted, since a rearrangement reached the far half of the cell before the hybrid's own relaxation. A state at a charge of +2 isn't counted, since a carrier is held only weakly or loosely, and a distortion that wasn't calculated might trap it. If they are counted, then by HSE06's own states, at +2, +1, 0, −1 and −2, (+2/0) lies 0.06 eV above the valence-band top, and the uncounted state at a charge of +2 misses being stable by 0.58 eV. The energy of so spread a hole depends on the cell. At its one k-point, the perfect crystal's highest filled level lies 0.29 eV below the valence-band top, and the hole gains up to 0.08 eV by exchange with itself.", "Only the nearest neighbours are listed, so longer bonds may be left out."], "on DD-RSH-CAM": ["The defect's levels aren't settled, since at a charge of +2 a rearrangement reached the far half of the cell. Started from the same rearrangement, the perfect supercell gains nothing that matters in PBEsol, so the rearrangement is the defect's own, and reaches too far for this cell. The study goes on without counting those runs of the defect, so none of the numbers below is settled.", "Our DFT code then relaxed the perfect cell and seven of the defect's structures in DD-RSH-CAM, on the same lattice but without dispersion forces. The perfect cell's atoms moved by up to 0.01 Å, which gained 0.00 eV, and the defect's structures were given the same moves beforehand. The valence-band top and the gap of 3.36 eV are DD-RSH-CAM's by our DFT code for the crystal's own cell, whose atoms were relaxed likewise, but on a k-mesh and with its symmetry kept. That narrowed the gap by 0.01 eV. DD-RSH-CAM's share of exact exchange falls from 100% at short range to 18% at long range, which is the inverse of the crystal's electronic permittivity, and is half way between at 0.4 Å.", "At each structure's end our DFT code searched for a lower electronic state, with the net spin free. The atoms were held in that search, so it can miss a state that is lower only once they have moved. For the states that count it found none more than 0.03 eV lower.", "Its levels in DD-RSH-CAM aren't settled, since at a charge of +1 a carrier has a wide orbital, which in so small a cell gains up to 0.3 eV too much by exchange with itself.", "Counting from the valence-band top, the study from r²SCAN+rVV10's energies, in HSE06's gap of 2.8 eV, has (+1/0) at 0.28 eV. That puts (+1/0) 2.47 eV below HSE06's conduction-band bottom. That study's energy at a charge of +1 isn't plain r²SCAN's, whose self-interaction tends to spread a carrier. The trapped hole's energy is taken from its orbital, as calculated in the same structure without that carrier.", "These further numbers aren't settled. A state at a charge of +2 isn't counted, since a rearrangement reached the far half of the cell before the hybrid's own relaxation. A state at a charge of +2 isn't counted, since a carrier is held only weakly or loosely, and a distortion that wasn't calculated might trap it. If they are counted, then by DD-RSH-CAM's own states, at +2, +1, 0, −1 and −2, the metastable (+1/0) lies 0.22 eV above the valence-band top, (+2/0) lies 0.31 eV above the valence-band top and the uncounted state at a charge of +2 misses being stable by 0.62 eV. The energy of so spread a hole depends on the cell. At its one k-point, the perfect crystal's highest filled level lies 0.29 eV below the valence-band top, and the hole gains up to 0.28 eV by exchange with itself."]}, "run_times": ["HSE06 single point, with a search for lower states, in our DFT code (48 atoms): 160 s on 8 vCPUs (AMD EPYC).", "HSE06 relaxation, with a search for lower states, in our DFT code, 8 runs (48 atoms): 78 to 1,878 s each on 8 vCPUs (AMD EPYC, Intel Xeon).", "HSE06 band edges of the host in our DFT code (8 atoms): 6 s on 16 vCPUs (AMD EPYC).", "HSE06 relaxation of the host's own cell in our DFT code (8 atoms): 12 s on 8 vCPUs (Intel Xeon).", "HSE06 band edges of the host in our DFT code (8 atoms): 13 s on 8 vCPUs (Intel Xeon).", "DD-RSH-CAM single point, with a search for lower states, in our DFT code (48 atoms): 216 s on 8 vCPUs (AMD EPYC).", "DD-RSH-CAM relaxation, with a search for lower states, in our DFT code, 8 runs (48 atoms): 153 to 3,265 s each on 8 vCPUs (AMD EPYC, Intel Xeon).", "DD-RSH-CAM band edges of the host in our DFT code (8 atoms): 9 s on 16 vCPUs (AMD EPYC).", "DD-RSH-CAM relaxation of the host's own cell in our DFT code (8 atoms): 51 s on 8 vCPUs (Intel Xeon).", "DD-RSH-CAM band edges of the host in our DFT code (8 atoms): 52 s on 8 vCPUs (Intel Xeon)."]}